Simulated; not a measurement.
{"formula": "Mg2SbN3", "space_group": "Cmc2_1", "property": "point defect", "of": {"defect": "N vacancy", "site": ["N", "8b", 0.1606, 0.1745, 0.3893]}, "method": {"name": "r²SCAN supercell at one k-point, searched from several starting structures in PBEsol, corrected for its size, and set against HSE06's band edges", "program": "VASP 6.6.1, with our DFT code for the band edges and the permittivity, and pydefect 0.10.1 for the correction", "known_error": "Seven anion vacancies' levels were 0.6 eV from measured ones on average; formation energies were 0.5 eV off for Schottky and Frenkel pairs, nearly all in halides, and a like calculation of neutral oxygen vacancies was 0.8 eV off."}, "notes": ["The remaining notes are on the crystal's structure and ground state.", "The gap in r²SCAN is typically 20 to 30% too narrow, by our tests."], "caution": "Some of these results are doubtful; see the notes after them.", "values": {"host_band_gap_eV": 2.7, "stable_charges": [1, 0], "further_charges_may_be_stable": true, "transition_levels": [{"charges": "+1/0", "above_valence_band_eV": 2.66, "below_conduction_band_eV": 0.04, "kind": "shallow donor"}], "formation_energy_with_fermi_level_at_valence_band_top_eV": {"+2": -0.46, "+1": -0.92, "0": 1.74}, "formation_energy_with_fermi_level_in_mid_gap_eV": 0.43, "growth_for_these_energies": {"chemical_potentials_from_elements_at_0_K_eV": {"N": -0.07}, "in_equilibrium_with": ["elemental Sb", "solid Mg₃N₂ from the Materials Project"]}}, "structure": {"cell": {"a": 10.257, "b": 5.897, "c": 5.357}, "sites": [["Mg", "8b", 0.1703, 0.1622, 0], ["Sb", "4a", 0, 0.3244, 0.4942], ["N", "4a", 0, 0.347, 0.8752], ["N", "8b", 0.1606, 0.1745, 0.3893]], "relaxed_in": "r²SCAN", "starting_structure": "a calculated one from the Materials Project"}, "ground_state": {"method": "r²SCAN", "program": "our DFT code", "energy_above_hull_meV_per_atom": 0, "magnetic_order": "none"}, "notes_on_the_results": {"notes": ["Charges from +3 to +1 were calculated, in a supercell of 72 atoms whose images lie 10.3 Å apart. There, at one mean-value k-point, away from Γ, VASP relaxed seven defect structures with PBEsol, and then, with r²SCAN, the best at each charge that the defect held. A relaxation stops, often at its first step in the second functional, once it is predicted to gain under 4 meV more in the first or 8 meV in the second, and that gain is counted. One that runs out of steps may have up to 50 meV left. The size correction (after Kumagai and Oba) uses a static permittivity of 8.1 to 10.4 by axis. Of two sites it is on the one that is lowest at a charge of +3, by 1.02 eV in PBEsol. Its other charges were started only there, and on another site its levels may differ.", "Aligned by the mean electrostatic potential, HSE06's valence-band top lies 0.56 eV below r²SCAN's, and its conduction-band bottom 0.16 eV above r²SCAN's, whose gap is 1.99 eV with the supercell's settings. These values leave out spin–orbit coupling, which hardly changes the ground state's gap. Unless it is said below, a deep level stays put while those edges move, so its depth changes by that edge's shift.", "The level (+1/0) is shallow: no supercell had that charge, and a hydrogen-like model with a calculated band mass of 0.24 free-electron masses binds it by roughly 0.042 eV.", "At a charge of +1, its nearest Sb (at first 1.95 Å away) moves about 0.2 Å inwards, and its 3 nearest Mg (at first 2.08 Å away) move by 0.2 to 0.6 Å outwards.", "By these energies the crystal can't form from N₂ at 1000 K and 1 bar (−1.03 eV for N), so the growth that needs the least of that gas is taken, whether or not it is the best.", "No run was made at a charge of 0, so a deeper state there isn't ruled out. No run was made at a negative charge, since the search stops where PBEsol shows no level of the defect's own for more electrons, so such a state isn't ruled out.", "A separate search, for the crystal's doping limits, found this defect lower, with a formation energy at the valence-band top of 4.05 eV at a charge of −1, though perhaps on another site. So a stable charge or a level may be missing or wrong here.", "With the Fermi level less than 0.92 eV above the valence-band top its energy is below zero, so it would form until it had pushed the Fermi level back.", "At a charge of +2, where it isn't stable, the last carriers may be the band's own, which only so small a cell holds near the defect. HSE06 often makes so wide a gap too narrow, by a few tenths of an eV or, in the widest, by over 2 eV, so levels may lie further from one edge or both than is given, and one just inside the true gap may be missed. The edges' error also passes into the formation energies of charged states, and of those with a shallow or localised carrier.", "The remaining notes are on the crystal's structure and ground state.", "An estimate puts this formula's other structure higher. It rests on a stored DFT result in our DFT code's r²SCAN+rVV10, shifted by a fit to the scale of our DFT code's r²SCAN. Only the shift depends on a structure that a learned potential relaxed."]}, "run_times": {"this_property": ["Our DFT code, r²SCAN single point (12 atoms, 72 k-points): 8 s on 4 vCPUs (AMD EPYC).", "Our DFT code, HSE06 single point with band energies (12 atoms, 64 k-points, bands at 2 k-points): 38 s on 16 vCPUs (AMD EPYC).", "Our DFT code, r²SCAN single point with band energies (12 atoms, 150 k-points, bands at 4 k-points): 11 s on 4 vCPUs (AMD EPYC).", "Our DFT code, r²SCAN DFPT Γ-point phonons, permittivity and Born charges with their ground state (12 atoms, 96 k-points, further k-points of its own for the field's response): 3.0 min on 4 vCPUs (Intel Xeon Platinum 8488C).", "pydefect, finite-size charge corrections, 9 runs: 2 to 4 s each on 4 vCPUs, summing to 24 s.", "Its runs, timed or not, include those on the perfect crystal, and any on an element, but not those behind its hull of competing phases."]}}